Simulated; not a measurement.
{"material": "In(101) on NbSi₂(11−21) (C40 structure)", "family": "metal films on silicides and a germanide", "design": {"metal": "In(101)", "substrate": "NbSi2(11-21)"}, "interface": "In(101) on NbSi₂(11−21) (C40 structure)", "metal_structure": "body-centred tetragonal", "model": "A clean film on a clean face, at 0 K. It is strained to a common cell with at least six of its atoms to a layer, and never to a smaller one or a multiple of that, even where the two lattices match, so it usually meets the face at many different sites. The work of adhesion is the work to part them, or twice the metal's surface energy if that is less. The contact angle follows from it by the Young–Dupré equation.", "method": "r²SCAN+rVV10 with PAW at 450 eV, in the DFT code. The learned potential PET-MAD searched for the face's reconstruction and the film's placing, and DFT relaxed the lowest that it found, with the ceramic's lower half held and the film's outer layers rigid. There is no dipole correction. Each material's crystal and surface energy, and an insulator's band edges, were calculated once beforehand, and aren't among this design's timed runs.", "check_against_measurements": {"summary": "No measurement of wetting was found for these crystals, so the values are unchecked. On insulating oxides and halides, the same method's changes were 0.73 J/m² off, against 0.84 for predicting none.", "properties": {}}, "warnings": ["To fit the cell, the film is strained by over 7% in one direction, far more than a thick film would hold. The work to part is that strained film's, while the metal's surface energy, which sets the contact angle and caps the work of adhesion, is the unstrained one."], "caution": "Some of these results are doubtful; see the notes after them.", "work_of_adhesion_J_per_m2": 1.03, "work_to_part_J_per_m2": 1.79, "work_to_part_before_sides_relax_J_per_m2": 2.01, "work_to_part_by_PET_MAD_J_per_m2": 1.5, "given_back_as_sides_relax_J_per_m2": {"film": 0.14, "ceramic": 0.07}, "contact_angle_degrees": 0, "metal_surface_energy_J_per_m2": 0.52, "ceramic_surface_energy_mean_of_both_faces_J_per_m2": 2.28, "first_layer_above_highest_ceramic_atom_angstrom": 2.14, "first_layer_to_nearest_ceramic_atom": {"In–Si": {"least_angstrom": 2.7, "mean_angstrom": 2.9, "film_atoms": 12, "film_atoms_near_the_least": 10, "near_means_within_angstrom": 0.35}, "In–Nb": {"least_angstrom": 2.92, "mean_angstrom": 3.1, "film_atoms": 12, "film_atoms_near_the_least": 10, "near_means_within_angstrom": 0.35}}, "in_the_top_angstrom_of_a_cell_of_the_bare_face": "6 Si and 3 Nb", "area_angstrom2": 116.0, "film_principal_strains": [0.0992, -0.0742], "angle_as_laid_between_film_shortest_in_plane_bond_and_face_shortest_repeat_degrees": 36.5, "k_mesh": [3, 2, 1], "crystals": ["NbSi₂ is indexed in P6222, with a = 4.783 Å, c = 6.579 Å, as DFT relaxed it. It started from the Crystallography Open Database's entry 1532204, which PET-MAD relaxed first."], "structure_relaxed_by_PET_MAD": {"cell_angstrom": [[-4.219, 7.13, 0.0], [-12.049, -7.13, 0.0], [0.0, 0.0, 28.881]], "elements": ["Si", "Si", "Nb", "Nb", "Si", "Si", "Si", "Si", "Si", "Si", "Nb", "Nb", "Si", "Si", "Nb", "Nb", "Si", "Si", "Si", "Si", "Nb", "Nb", "Si", "Si", "Si", "Si", "Si", "Si", "Nb", "Nb", "Si", "Si", "Nb", "Nb", "Si", "Si", "Si", "Si", "Nb", "Nb", "Si", "Si", "Si", "Si", "Si", "Si", "Nb", "Nb", "Si", "Si", "Nb", "Nb", "Si", "Si", "Si", "Si", "Nb", "Nb", "Si", "Si", "Nb", "Nb", "Si", "Si", "Si", "Si", "Si", "Si", "Nb", "Nb", "Si", "Si", "In", "In", "In", "In", "In", "In", "In", "In", "In", "In", "In", "In", "In", "In", "In", "In", "In", "In", "In", "In", "In", "In", "In", "In", "In", "In", "In", "In", "In", "In", "In", "In", "In", "In", "In", "In", "In", "In", "In", "In", "In", "In", "In", "In", "In", "In", "In", "In"], "positions_angstrom": [[-11.003, -2.495, 5.5], [-7.088, 4.636, 5.5], [-12.368, -0.097, 5.618], [-4.234, -0.097, 5.618], [-5.498, 2.264, 5.646], [-9.413, -4.866, 5.646], [-3.951, 4.312, 5.845], [-7.866, -2.818, 5.845], [-2.409, 1.698, 5.892], [-10.544, 1.698, 5.892], [-9.277, -0.609, 5.936], [-1.142, -0.609, 5.936], [-13.414, -2.307, 6.196], [-5.279, -2.307, 6.196], [-12.003, -4.702, 6.349], [-8.088, 2.428, 6.349], [-6.748, 0.116, 6.238], [-14.882, 0.116, 6.238], [-4.27, 1.526, 7.702], [-12.404, 1.526, 7.702], [-5.663, 3.879, 7.78], [-9.578, -3.251, 7.78], [-10.955, -0.915, 7.817], [-2.821, -0.915, 7.817], [-1.043, 0.904, 8.132], [-9.177, 0.904, 8.132], [-3.922, 5.809, 8.062], [-7.837, -1.321, 8.062], [-2.459, 3.388, 8.029], [-6.374, -3.742, 8.029], [-6.728, 1.596, 8.445], [-10.642, -5.534, 8.445], [-13.456, -0.742, 8.499], [-5.321, -0.742, 8.499], [-12.049, -3.081, 8.552], [-8.134, 4.05, 8.552], [-9.591, -1.63, 9.966], [-5.685, 5.499, 9.945], [-2.848, 0.74, 10.001], [-10.981, 0.742, 10.007], [-4.196, 3.1, 10.028], [-8.101, -4.027, 10.069], [-14.499, -2.226, 10.339], [-6.354, -2.221, 10.381], [-13.155, -4.481, 10.386], [-9.236, 2.653, 10.376], [-7.801, 0.2, 10.414], [-11.728, -6.916, 10.4], [-12.066, -1.537, 10.699], [-3.907, -1.527, 10.722], [-10.642, -3.896, 10.763], [-6.736, 3.224, 10.748], [-5.307, 0.909, 10.815], [-13.461, 0.896, 10.795], [-2.913, 2.414, 12.16], [-10.953, 2.362, 12.195], [-4.249, 4.709, 12.163], [-8.136, -2.42, 12.296], [-9.586, -0.037, 12.3], [-1.433, -0.069, 12.239], [-13.141, -2.946, 12.598], [-4.922, -2.937, 12.635], [-11.757, -5.313, 12.646], [-7.896, 1.81, 12.664], [-14.503, -0.606, 12.542], [-6.302, -0.58, 12.563], [-5.316, 2.395, 12.867], [-9.168, -4.756, 12.83], [-3.853, 0.153, 13.021], [-12.075, 0.093, 12.939], [-10.661, -2.185, 12.86], [-6.692, 4.91, 12.939], [-18.158, -0.874, 15.387], [-21.028, 1.84, 15.458], [-21.378, -1.185, 15.325], [-23.826, 3.108, 15.148], [-24.211, -0.163, 14.898], [-22.851, -3.725, 14.924], [-27.074, 0.596, 15.545], [-25.667, -3.075, 15.2], [-26.497, -6.156, 14.936], [-28.518, -1.995, 15.247], [-29.87, -5.083, 14.711], [-19.592, 4.814, 14.924], [-22.08, 4.778, 18.066], [-20.302, -0.602, 18.115], [-25.129, 3.014, 17.971], [-22.744, 1.187, 18.001], [-23.306, -2.347, 17.799], [-28.279, 1.139, 18.213], [-25.643, -0.56, 17.989], [-26.399, -4.134, 17.91], [-31.176, -0.477, 17.529], [-28.85, -2.352, 18.14], [-29.371, -5.858, 17.863], [-19.615, 3.193, 17.759], [-21.09, 6.102, 20.682], [-19.282, 0.755, 20.682], [-24.103, 4.32, 20.682], [-21.692, 2.537, 20.682], [-22.294, -1.028, 20.682], [-27.115, 2.537, 20.682], [-24.704, 0.755, 20.682], [-25.306, -2.81, 20.682], [-30.127, 0.755, 20.682], [-27.717, -1.028, 20.682], [-28.318, -4.593, 20.682], [-30.729, -2.81, 20.682], [-18.796, -1.201, 23.381], [-21.206, 0.582, 23.381], [-21.808, -2.984, 23.381], [-23.617, 2.364, 23.381], [-24.218, -1.201, 23.381], [-24.82, -4.766, 23.381], [-26.629, 0.582, 23.381], [-27.231, -2.984, 23.381], [-27.832, -6.549, 23.381], [-29.641, -1.201, 23.381], [-30.243, -4.766, 23.381], [-20.605, 4.147, 23.381]]}, "structure_relaxed_by_DFT": {"cell_angstrom": [[-4.219, 7.13, 0.0], [-12.049, -7.13, 0.0], [0.0, 0.0, 28.881]], "elements": ["Si", "Si", "Nb", "Nb", "Si", "Si", "Si", "Si", "Si", "Si", "Nb", "Nb", "Si", "Si", "Nb", "Nb", "Si", "Si", "Si", "Si", "Nb", "Nb", "Si", "Si", "Si", "Si", "Si", "Si", "Nb", "Nb", "Si", "Si", "Nb", "Nb", "Si", "Si", "Si", "Si", "Nb", "Nb", "Si", "Si", "Si", "Si", "Si", "Si", "Nb", "Nb", "Si", "Si", "Nb", "Nb", "Si", "Si", "Si", "Si", "Nb", "Nb", "Si", "Si", "Nb", "Nb", "Si", "Si", "Si", "Si", "Si", "Si", "Nb", "Nb", "Si", "Si", "In", "In", "In", "In", "In", "In", "In", "In", "In", "In", "In", "In", "In", "In", "In", "In", "In", "In", "In", "In", "In", "In", "In", "In", "In", "In", "In", "In", "In", "In", "In", "In", "In", "In", "In", "In", "In", "In", "In", "In", "In", "In", "In", "In", "In", "In", "In", "In"], "positions_angstrom": [[-11.003, -2.495, 5.5], [-7.088, 4.636, 5.5], [-12.368, -0.097, 5.618], [-4.234, -0.097, 5.618], [-5.498, 2.264, 5.646], [-9.413, -4.866, 5.646], [-3.951, 4.312, 5.845], [-7.866, -2.818, 5.845], [-2.409, 1.698, 5.892], [-10.544, 1.698, 5.892], [-9.277, -0.609, 5.936], [-1.142, -0.609, 5.936], [-13.414, -2.307, 6.196], [-5.279, -2.307, 6.196], [-12.003, -4.702, 6.349], [-8.088, 2.428, 6.349], [-6.748, 0.116, 6.238], [-14.882, 0.116, 6.238], [-4.27, 1.526, 7.702], [-12.404, 1.526, 7.702], [-5.663, 3.879, 7.78], [-9.578, -3.251, 7.78], [-10.955, -0.915, 7.817], [-2.821, -0.915, 7.817], [-1.043, 0.904, 8.132], [-9.177, 0.904, 8.132], [-3.922, 5.809, 8.062], [-7.837, -1.321, 8.062], [-2.459, 3.388, 8.029], [-6.374, -3.742, 8.029], [-6.728, 1.596, 8.445], [-10.642, -5.534, 8.445], [-13.456, -0.742, 8.499], [-5.321, -0.742, 8.499], [-12.049, -3.081, 8.552], [-8.134, 4.05, 8.552], [-9.593, -1.632, 9.98], [-5.695, 5.502, 9.959], [-2.848, 0.741, 10.001], [-10.981, 0.735, 10.01], [-4.211, 3.104, 10.018], [-8.11, -4.019, 10.058], [-14.477, -2.238, 10.359], [-6.338, -2.224, 10.401], [-13.159, -4.487, 10.408], [-9.241, 2.652, 10.401], [-7.81, 0.207, 10.43], [-11.73, -6.916, 10.41], [-12.051, -1.543, 10.675], [-3.907, -1.528, 10.701], [-10.647, -3.886, 10.769], [-6.738, 3.233, 10.744], [-5.316, 0.894, 10.81], [-13.461, 0.889, 10.785], [-2.94, 2.43, 12.166], [-10.969, 2.364, 12.222], [-4.282, 4.715, 12.134], [-8.161, -2.406, 12.256], [-9.598, -0.036, 12.324], [-1.443, -0.052, 12.24], [-13.125, -2.925, 12.589], [-4.917, -2.914, 12.617], [-11.726, -5.33, 12.659], [-7.881, 1.815, 12.667], [-14.534, -0.598, 12.559], [-6.326, -0.57, 12.599], [-5.334, 2.372, 12.861], [-9.149, -4.761, 12.848], [-3.851, 0.139, 12.989], [-12.082, 0.077, 12.915], [-10.659, -2.207, 12.873], [-6.707, 4.912, 12.925], [-18.087, -0.892, 15.346], [-20.971, 1.938, 15.447], [-21.401, -1.061, 15.377], [-23.831, 3.108, 15.133], [-24.267, -0.227, 14.84], [-22.811, -3.619, 14.944], [-27.062, 0.666, 15.498], [-25.652, -3.127, 15.19], [-26.424, -6.18, 14.944], [-28.493, -1.968, 15.255], [-29.856, -5.124, 14.669], [-19.544, 4.834, 14.906], [-22.13, 4.851, 18.07], [-20.333, -0.582, 18.149], [-25.17, 3.022, 17.986], [-22.776, 1.176, 17.964], [-23.387, -2.392, 17.859], [-28.375, 1.057, 18.202], [-25.637, -0.473, 17.991], [-26.47, -4.168, 17.905], [-31.266, -0.509, 17.53], [-28.908, -2.354, 18.139], [-29.412, -5.815, 17.845], [-19.711, 3.195, 17.875], [-21.079, 6.094, 20.666], [-19.27, 0.746, 20.666], [-24.091, 4.312, 20.666], [-21.68, 2.529, 20.666], [-22.282, -1.036, 20.666], [-27.103, 2.529, 20.666], [-24.693, 0.746, 20.666], [-25.294, -2.818, 20.666], [-30.115, 0.746, 20.666], [-27.705, -1.036, 20.666], [-28.307, -4.601, 20.666], [-30.717, -2.818, 20.666], [-18.784, -1.209, 23.365], [-21.194, 0.573, 23.365], [-21.796, -2.992, 23.365], [-23.605, 2.356, 23.365], [-24.207, -1.209, 23.365], [-24.808, -4.774, 23.365], [-26.617, 0.573, 23.365], [-27.219, -2.992, 23.365], [-27.821, -6.557, 23.365], [-29.63, -1.209, 23.365], [-30.231, -4.774, 23.365], [-20.593, 4.138, 23.365]]}, "work_of_adhesion_is_capped": "The calculated work to part is larger than the metal's own work of cohesion, so the work of adhesion is the latter. The work to part is the interface's, and a margin of under about 0.1 J/m² doesn't settle which would break first.", "notes_on_the_results": {"warnings": ["The first layer's atoms have moved sideways against one another by 1.0 Å in rms, so that layer has turned or rearranged under the rest of the film, and the results are for that structure. In PET-MAD this placing takes 1.50 J/m² to part, against a median of 1.44 for all 16."]}, "run_times": ["search of a film's placings with PET-MAD (120 atoms): 124 s on 16 vCPUs (AMD EPYC).", "r²SCAN+rVV10 relaxation of a slab, 5 runs (48 to 120 atoms): 58 to 298 s each on 16 vCPUs (AMD EPYC, Intel Xeon)."]}